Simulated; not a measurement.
{"formula": "RbCoF4", "space_group": "P-1", "property": "band gap", "method": {"name": "HSE06, without phonons or spin–orbit coupling", "program": "dft", "known_error": "In our tests on 44 magnetic insulators of 3d metals, HSE06 missed the measured gap, mostly an edge of absorption, by 0.7 eV on average, and was usually too wide."}, "notes": ["Whether the gap is direct is judged in the zone of the magnetic cell, which is twice as large as the crystal's primitive cell and folds its bands.", "Excitations within a partly filled d shell can absorb light far below this gap.", "The remaining notes are on the crystal's structure and ground state.", "r²SCAN+U can choose the wrong magnetic order, or give one to a crystal that really has none."], "values": {"band_gap_eV": 4.14, "gap_type": "direct", "least_direct_gap_eV": 4.14, "sizes_of_the_largest_moments_within_atomic_spheres_μB": {"Co": 3.11, "F": 0.2}}, "structure": {"cell": {"a": 4.96, "b": 6.375, "c": 7.119, "alpha": 67.41, "beta": 68.62, "gamma": 87.91}, "sites": [["Rb", "2i", 0.2237, 0.325, 0.3464], ["Co", "2i", 0.317, 0.1082, 0.8674], ["F", "2i", 0.0084, 0.0441, 0.153], ["F", "2i", 0.2249, 0.4011, 0.7366], ["F", "2i", 0.4277, 0.7947, 0.0219], ["F", "2i", 0.4114, 0.8824, 0.3865]], "relaxed_in": "r²SCAN+U (U = 2.3 eV on Co)", "starting_structure": "a calculated one from the Alexandria database"}, "ground_state": {"method": "r²SCAN+U", "program": "dft", "energy_above_hull_meV_per_atom": 42, "band_gap_eV": 2.55, "magnetic_order": "antiferromagnetic"}, "notes_on_the_results": {"notes": ["The remaining notes are on the crystal's structure and ground state.", "The crystal lies 42 meV per atom above another structure of this formula, one built by analogy with a form of RbMnF₄, in space group Pbcm."]}, "run_times": {"this_property": ["HSE06 single point with band energies (24 atoms, 3×3×3 k-mesh, bands at 9 k-points, spin-polarised): 60 s on 16 vCPUs (AMD EPYC)."]}}